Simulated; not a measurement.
{"formula": "SrGaAsO", "space_group": "P6_3mc", "property": "electronic permittivity and Born charges", "method": {"name": "HSE06 perturbation theory, with the ions held, on the structure from r²SCAN", "program": "dft", "known_error": "In our tests of HSE06 on 19 crystals without moments, the electronic permittivity was typically 2% from the measured one, and at worst 35% too low."}, "notes": ["The indices and the reflectance, at normal incidence, hold well below the gap and above the vibrations, and the polarisability is by Clausius and Mossotti's relation. A single permittivity is a mean over directions, and the single index and the reflectance follow from the mean electronic permittivity. The principal indices are listed lowest first, and the birefringence is their spread.", "Tensors have x along a and y in the plane of a and b, and a Born tensor is that of the atom at its site's listed position, with a row for each direction of the field.", "The structure's stability wasn't tested in HSE06.", "The remaining notes are on the crystal's structure and ground state.", "The gap in r²SCAN is typically 20 to 30% too narrow, by our tests."], "values": {"electronic_permittivity": 6.72, "refractive_index": 2.59, "principal_refractive_indices": [2.156, 2.784, 2.784], "birefringence": 0.628, "reflectance_below_the_gap": 0.196, "electronic_polarisability_Å3_per_formula_unit": 13.0, "electronic_permittivity_tensor": [[7.75, 0, 0], [0, 7.75, 0], [0, 0, 4.65]], "born_charges_e": [{"site": "Sr", "mean": 2.56, "tensor": [[2.4, 0, 0], [0, 2.4, 0], [0, 0, 2.88]]}, {"site": "Ga", "mean": 2.5, "tensor": [[2.86, 0, 0], [0, 2.86, 0], [0, 0, 1.77]]}, {"site": "As", "mean": -2.43, "tensor": [[-2.95, 0, 0], [0, -2.95, 0], [0, 0, -1.4]]}, {"site": "O", "mean": -2.62, "tensor": [[-2.31, 0, 0], [0, -2.31, 0], [0, 0, -3.25]]}]}, "structure": {"cell": {"a": 4.024, "c": 11.828}, "sites": [["Sr", "2b", "1/3", "2/3", 0], ["Ga", "2a", 0, 0, 0.2206], ["As", "2b", "1/3", "2/3", 0.2951], ["O", "2a", 0, 0, 0.0636]], "relaxed_in": "r²SCAN", "starting_structure": "a calculated one from the Alexandria database"}, "ground_state": {"method": "r²SCAN", "program": "dft", "energy_above_hull_meV_per_atom": 0, "magnetic_order": "none"}, "run_times": {"this_property": ["HSE06 single point (8 atoms, 50 k-points): 15 s on 16 vCPUs (AMD EPYC).", "HSE06 DFPT permittivity and Born charges with their ground state (8 atoms, 50 k-points, 576-point k-mesh for the field's response in a reduced basis, 2,904-point k-mesh for the sum of the electric susceptibility, 9-point k-mesh for the exact exchange in that response): 7.3 min on 32 vCPUs (AMD EPYC).", "Together these used 4.0 vCPU-hours."]}}